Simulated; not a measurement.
{"step": "CH3CHCHC* → CH2CHCHC* + H*", "face": "θ-CuAl₂(001)", "about": "Part of a network of reactions for the thermal atomic layer deposition of CuAl2 on itself. The slab was cut from the crystal at rev-vdW-DF2's lattice (a = 6.044, c = 4.870 Å), and is 7.1 Å thick, with its lowest 55% of atoms held and Al outermost. In rev-vdW-DF2 it had the lowest surface energy of 29 endings of 9 low-index faces that aren't polar, each in its smallest cell, at chemical potentials midway between those of the film's equilibria with its two neighbouring solids. In rev-vdW-DF2's tests of this slab with Cl, CO and an adatom, a finer k-mesh than the energies' moved an energy of adsorption by up to 0.07 eV (5.8%), a wider cell (where the site was the same) by 0.02 eV (1.8%), and more held layers by 0.10 eV (8.0%), where the percentages are of those energies' mean size. The film is taken to be this form of the crystal, though it may grow in another, or be amorphous.", "method": "Plane-wave PAW DFT in our DFT code. rev-vdW-DF2 made the structures and vibrations, from starts that learned potentials proposed, and r²SCAN+rVV10, optB88-vdW and RPBE are single points on those structures. optB88-vdW is close kin to rev-vdW-DF2, so their agreement shows little, and RPBE has no dispersion, so it binds large fragments too weakly. A star marks what is adsorbed. Each fragment is alone in its cell on a clean face, where a film that grows is crowded and rough. Energies are electronic, with no zero-point energy unless they say so. The slab is Al64Cu24, with its lowest 48 atoms held, in a cell of 1.46 nm² by 25 Å, with a dipole correction. Its k-mesh is 3×3 for structures and 3×3 for energies, which are extrapolated from a Gaussian smearing of 0.2 eV. Each energy had a search for lower electronic states. rev-vdW-DF2's also tested for a magnet, and the other methods have spin only where it found one. Wavenumbers are with the slab held still, so by the reduced mass the stretch of a bond to one of its atoms is too low, by up to about half where that atom is much the lighter. Reactants and products are each at their lowest found, and apart, from runs that aren't among those timed here. Atoms count as bonded within 1.22 times the sum of their covalent radii plus 0.1 Å, and hollows of different stacking aren't told apart.", "search": "The learned potential PET-MAD began 18 scans and 40 guesses with the bonds half made, and refined the lowest, which it also tried at 24 other places. Another learned potential climbed from 32 copies of the lowest tops. DFT tried 4 of the lowest paths, and a lower one may exist. Moves between sites and conformers are taken to be faster than the step. One calculator jumped between all these structures, which is the likely cause of any warning on its trajectory's energy.", "known_errors": ["Against 15 barriers of small molecules on Ru, Rh, Ir and NiAl, derived from measurements (three are those of functionals that match molecular beams, one of them RPBE), the mean absolute error was 0.41 eV (46% of the mean size) in rev-vdW-DF2, 0.50 (55%) in r²SCAN+rVV10, 0.35 (39%) in optB88-vdW and 0.16 (18%) in RPBE. On average rev-vdW-DF2 put the 7 from the gas 0.56 eV (77%) too low, the 5 splittings on the surface 0.29 eV (31%) too low and the 3 recombinations 0.28 eV (22%) too high. In rev-vdW-DF2, 29 differences between them of over 0.2 eV (0.87 on average) were 58% off, and 86% had the right sign. So rev-vdW-DF2 missed our pass mark (0.2 eV and 25%, with differences under 50% off and 85% right in sign). RPBE met it. Trends between faces are barely tested. No measured case had a halogen, a precursor or a large ligand, or was on Mo or a silicide.", "A random 162 steps were searched again on PET-MAD alone, about three times as hard and from another seed. In rev-vdW-DF2 its top was over 0.1 eV lower (about 14% of a typical barrier) in 24, and that much higher in 11. Only 10 of the lower ones were converged saddles that lead to the products, and those were at most 0.5 eV lower.", "As a test of the program alone, VASP made r²SCAN+rVV10 single points on the same structures for 1099 steps of smaller fragments without spin. Its barriers differed from our DFT code's by a mean 0.004 eV (0.6% of their mean size), and by at most 0.03."], "outcome": "The top is a saddle that was converged on DFT's forces, with a negative curvature along its mode. DFT relaxations from its two sides gave the structures before and after it. Those could stop at 0.05 eV/Å, so either may be a shelf and no true minimum.", "top_above_the_reactants_eV": {"rev-vdW-DF2": 1.22, "r²SCAN+rVV10": 1.33, "optB88-vdW": 1.18, "RPBE": 1.17, "range": "0.16 eV, 13% of their mean size (0.15 eV without RPBE)"}, "reaction_energy_eV": {"rev-vdW-DF2": 0.24, "r²SCAN+rVV10": 0.32, "optB88-vdW": 0.17, "RPBE": 0.29, "range": "0.15 eV, 59% of their mean size (0.15 eV without RPBE)", "signs": "agree"}, "rates": {"about": "By transition-state theory, at kT/h over the highest in free energy of the top and the two sides, with no tunnelling, diffusion or count of equivalent paths. Where two fragments meet, a constant is per site, and is to be multiplied by both coverages. The adsorbate's atoms vibrate harmonically on a rigid slab, with imaginary modes and those under 50 cm⁻¹ raised to that, which understates the entropy of what is loosely bound.", "°C": [200, 300, 400], "forward": {"rev-vdW-DF2_zero_point_change_to_the_top_eV": -0.14, "rev-vdW-DF2_prefactor_over_the_top_at_300_°C_per_s": "7.6e+12", "log10_rate_constant_per_s": {"rev-vdW-DF2": [1.3, 3.4, 4.9], "r²SCAN+rVV10": [0.2, 2.5, 4.1], "optB88-vdW": [1.8, 3.8, 5.2], "RPBE": [1.8, 3.8, 5.2], "range": [1.6, 1.3, 1.1], "range_without_RPBE": [1.6, 1.3, 1.1]}}, "backward": {"rev-vdW-DF2_zero_point_change_to_the_top_eV": -0.02, "rev-vdW-DF2_prefactor_over_the_top_at_300_°C_per_s": "1.6e+13", "log10_rate_constant_per_s": {"rev-vdW-DF2": [2.9, 4.7, 6.0], "r²SCAN+rVV10": [2.6, 4.5, 5.8], "optB88-vdW": [2.6, 4.5, 5.8], "RPBE": [4.0, 5.6, 6.8], "range": [1.4, 1.1, 1.0], "range_without_RPBE": [0.3, 0.2, 0.2]}}}, "in_rev-vdW-DF2": {"apart": {"CH3CHCHC*": "C to 3 Al; C to 1 Al (×2)", "CH2CHCHC*": "C to 3 Al; C to 1 Al (×2)", "H*": "H to 1 Al"}, "along_the_path": {"before": {"eV_against_the_top_on_the_structures_mesh": -1.05, "parting_C6–H7_Å": 1.11, "bonded": "C to 3 Al"}, "top": {"eV_against_the_top_on_the_structures_mesh": 0.0, "parting_C6–H7_Å": 2.02, "bonded": "C to 3 Al; H to 1 Al"}, "after": {"eV_against_the_top_on_the_structures_mesh": -0.28, "parting_C6–H7_Å": 4.45, "bonded": "C to 3 Al; C to 1 Al; H to 1 Al"}}, "at_the_top": {"bonds_to_the_slab_Å": {"C1–Al(s)": [2.01, 2.06, 2.08], "H7–Al(s)": [1.65]}, "own_bonds_Å": {"C1–C2": 1.41, "C2–H3": 1.1, "C2–C4": 1.42, "C4–H5": 1.09, "C4–C6": 1.37, "C6–H8": 1.09, "C6–H9": 1.09}, "bader_charge_e": -2.34, "bader_charges_e": {"C1": -1.75, "C2": -0.02, "H3": 0.01, "C4": 0.0, "H5": 0.02, "C6": -0.04, "H7": -0.61, "H8": 0.04, "H9": 0.01}, "work_function_eV": {"clean": 4.06, "with_it": 3.95}, "largest_move_of_a_slab_atom_Å": 0.48, "wavenumbers_cm-1": "165i 64 144 166 293 313 353 421 468 480 622 689 845 873 940 973 1051 1229 1241 1364 1395 1469 1573 2955 3028 3054 3129", "structure_Å": "C1 0.00 0.00 1.30; C2 0.17 -0.36 2.65; H3 1.20 -0.36 3.05; C4 -0.82 -0.80 3.56; H5 -0.46 -1.25 4.50; C6 -2.16 -0.81 3.31; H7 -2.29 -2.24 1.89; H8 -2.87 -1.25 4.02; H9 -2.59 -0.23 2.50; Al(s) 0.50 -1.55 0.01; Al(s) 1.33 1.18 0.27; Al(s) -1.56 0.49 0.13; Al(s) -2.50 -2.64 0.30"}}, "run_times": ["a search for a fragment's poses with the learned potential PET-MAD (97 atoms): 422 s on 16 vCPUs (AMD EPYC).", "a search for a step's saddles with the learned potential PET-MAD (97 atoms): 453 s on 16 vCPUs (AMD EPYC).", "rev-vdW-DF2 search for a saddle and its ends in our DFT code, with the learned potential PET-MAD choosing the steps, 2 runs (97 atoms): 1,019 to 1,174 s each on 16 vCPUs (AMD EPYC).", "rev-vdW-DF2 relaxation of a slab in our DFT code (88 atoms): 45 s on 16 vCPUs (AMD EPYC).", "rev-vdW-DF2 single point on a slab in our DFT code, with a search for lower electronic states, 3 runs (88 to 97 atoms): 29 to 261 s each on 16 vCPUs (AMD EPYC).", "r²SCAN+rVV10 single point on a slab in our DFT code, with a search for lower electronic states, 2 runs (88 to 97 atoms): 112 to 130 s each on 16 vCPUs (AMD EPYC).", "optB88-vdW single point on a slab in our DFT code, with a search for lower electronic states, 2 runs (88 to 97 atoms): 32 to 41 s each on 16 vCPUs (AMD EPYC).", "RPBE single point on a slab in our DFT code, with a search for lower electronic states, 2 runs (88 to 97 atoms): 34 to 67 s each on 16 vCPUs (AMD EPYC).", "searches for saddles and their ends with a learned potential, and not DFT (97 atoms): 27 s on one shared H100.", "rev-vdW-DF2 force constants of an adsorbate by finite differences in our DFT code, 2 runs (97 atoms): 756 to 860 s each on 16 vCPUs (AMD EPYC)."]}